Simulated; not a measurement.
{"material": "amorphous Ta₆₀Pb₂₇Bi₁₃ oxide", "family": "optical oxide films and glasses", "design": {"base": "Ta", "second": "Bi", "second_percent": 13, "third": "Pb", "third_percent": 27, "fourth": null, "fourth_percent": 0}, "nominal_atomic_percent": {"Bi": 4.38, "O": 66.27, "Pb": 9.11, "Ta": 20.24}, "method": "One cell of this glass, which learned potentials quenched from the melt and DFT then relaxed. One cell's values scatter about the glass's. Springs kept the hot anions from pairing. So fast a quench leaves more disorder than a real glass has, and the composition may really crystallise or unmix. VASP then calculated the cells in r²SCAN+rVV10 at one k-point, without spin. A cell counts as relaxed if no force is over 0.15 eV/Å. A learned potential proposes how the ions follow a strain or a field, and directions in which it slides are pinned. That can leave one cell's modulus a fifth too high. The moduli are Voigt's averages, an upper bound. Neighbours are counted within 1.32 times the cation's usual distance to its three nearest anions, and their means are over the cations. The mean bond length averages each kind of bond's median. The formation energy is from the elements' crystals and molecules, whose runs had their own cutoff and k-meshes, with no correction. The electrons' responses are plain r²SCAN's. The spectrum is of independent electrons on a finer mesh, with the empty bands raised by HSE06's shift. Tauc's line is fitted where α is 30,000 to 200,000 per cm, and no gap is given where it ends well below the cells' lowest transitions. The index is at 633 nm, from ε∞ in a finite field, with that spectrum's dispersion.", "check_against_measurements": {"summary": "Against measurements on dense films and bulk glasses of oxides and oxynitrides, this method's mean error, and its root-mean-square error in a change, were: density 1% low and 5% (45 cases); Young's modulus 18% low and 21% (29 cases); index 1% high and 3% (34 cases); dielectric constant κ 3% low and 37% (76 cases); Tauc gap 13% low and 23% (31 cases, and 1 with no value). Over amorphous materials of all sorts, they were 1% high and 2% for 50 bond lengths, and 1% high and 13% for 53 coordination numbers. No formation energy or thermal conductivity was compared.", "properties": {"density": {"bar": "met", "least_change_taken_as_resolved": "12%"}, "Young's modulus": {"bar": "missed, with an error in a change of 21% (23% among films), against a bar of 11% and 64% for predicting no change", "least_change_taken_as_resolved": "26%"}, "refractive index": {"bar": "missed, with an error in a change of 4.1% among films, against a bar of 3.5% and 19% for predicting no change", "least_change_taken_as_resolved": "7%"}, "dielectric constant κ": {"bar": "missed, with an error in a change of 37% (45% among films), against a bar of 15% and 90% for predicting no change", "least_change_taken_as_resolved": "57%"}, "Tauc gap": {"bar": "missed, with an error in a change of 23%, against a bar of 9% and 39% for predicting no change", "least_change_taken_as_resolved": "26%"}, "mean bond length": {"bar": "missed, with an error in a change of 2.7% among films, against a bar of 2% and 22% for predicting no change", "least_change_taken_as_resolved": "4%"}, "mean coordination number": {"bar": "missed, with an error in a change of 13% (15% among films), against a bar of 10% and 69% for predicting no change", "least_change_taken_as_resolved": "17%"}}}, "atoms_in_the_cell": {"Bi": 5, "O": 69, "Pb": 9, "Ta": 21}, "density_g_per_cm3": 8.195, "youngs_modulus_gpa": 62.898, "mean_coordination": 5.543, "mean_bond_length_angstrom": 2.149, "formation_energy_ev_per_atom": -2.551, "bulk_modulus_gpa": 55.313, "shear_modulus_gpa": 23.998, "failures": [], "structure_from_the_learned_potential": {"cubic_cell_side_angstrom": 11.791, "positions_angstrom": {"Bi": [[0.695, 11.324, 10.107], [9.317, 4.361, 11.322], [8.753, 1.127, 9.68], [0.674, 6.23, 3.145], [3.782, 6.951, 9.482]], "O": [[4.36, 6.501, 4.891], [10.696, 7.558, 3.71], [3.257, 8.478, 6.555], [3.661, 8.752, 10.938], [1.63, 1.432, 4.51], [10.764, 1.304, 3.868], [7.425, 9.408, 2.291], [5.89, 3.723, 3.855], [8.089, 8.487, 4.733], [3.706, 2.873, 8.597], [5.768, 6.886, 2.564], [6.365, 1.194, 8.405], [0.042, 3.616, 3.766], [8.29, 11.745, 11.534], [2.241, 7.39, 4.023], [2.678, 3.934, 3.443], [1.51, 5.253, 5.454], [0.962, 4.421, 9.44], [7.205, 10.36, 7.891], [7.027, 4.817, 1.504], [0.76, 2.928, 6.725], [6.566, 10.872, 4.939], [3.212, 9.031, 2.028], [5.807, 7.68, 8.963], [0.765, 7.685, 1.565], [10.495, 1.045, 1.164], [4.731, 9.099, 4.183], [8.316, 0.137, 2.747], [11.067, 0.23, 6.101], [4.957, 5.703, 10.786], [10.21, 3.0, 9.726], [9.678, 7.199, 6.568], [8.006, 5.511, 9.56], [0.524, 10.755, 3.075], [4.658, 2.137, 10.977], [5.295, 11.561, 0.58], [11.513, 9.225, 6.087], [8.319, 0.435, 6.294], [0.988, 1.81, 9.254], [3.724, 1.687, 2.011], [8.456, 2.71, 4.634], [1.191, 2.154, 1.755], [1.841, 10.745, 5.583], [1.278, 9.996, 8.496], [1.905, 6.645, 11.069], [11.035, 5.872, 10.885], [3.697, 6.712, 1.351], [8.339, 5.282, 3.927], [5.635, 1.464, 5.681], [4.507, 4.066, 1.196], [1.605, 5.0, 1.35], [1.147, 9.714, 11.767], [6.235, 4.086, 6.83], [6.806, 2.037, 1.771], [9.794, 10.257, 4.327], [10.829, 4.964, 7.74], [3.669, 5.772, 7.49], [2.932, 0.262, 10.219], [6.833, 7.072, 0.094], [3.398, 3.282, 5.776], [4.785, 10.876, 6.774], [8.61, 8.35, 9.776], [8.251, 2.445, 11.368], [11.248, 3.831, 0.654], [10.318, 11.412, 9.473], [9.189, 3.034, 2.075], [2.249, 3.369, 11.395], [1.208, 7.348, 7.078], [9.983, 2.608, 7.061]], "Pb": [[9.343, 9.819, 8.158], [8.74, 4.977, 6.399], [11.191, 9.584, 1.615], [4.831, 10.7, 10.317], [4.099, 11.297, 4.548], [11.133, 6.976, 8.502], [5.869, 3.397, 9.104], [8.04, 7.242, 2.284], [5.709, 8.65, 6.333]], "Ta": [[1.576, 3.343, 5.07], [0.424, 0.002, 4.589], [8.578, 1.121, 1.15], [2.723, 3.412, 1.697], [5.242, 3.245, 5.54], [6.441, 0.019, 6.941], [9.985, 8.432, 5.144], [11.561, 3.343, 8.335], [5.357, 5.775, 0.888], [7.927, 10.335, 3.767], [4.08, 7.66, 3.251], [2.77, 2.156, 9.962], [9.64, 1.514, 5.596], [5.185, 1.546, 0.889], [11.231, 2.568, 2.201], [2.352, 8.324, 0.524], [7.676, 3.806, 3.085], [0.864, 5.052, 11.284], [1.493, 9.295, 6.804], [2.823, 6.526, 6.07], [7.264, 7.141, 10.043]]}}, "structure_relaxed_by_dft": {"cubic_cell_side_angstrom": 11.655, "positions_angstrom": {"Bi": [[0.664, 11.22, 10.012], [9.203, 4.221, 11.314], [8.539, 1.078, 9.503], [0.62, 6.09, 3.162], [3.692, 6.928, 9.338]], "O": [[4.292, 6.246, 4.827], [10.564, 7.523, 3.62], [3.361, 8.29, 6.609], [3.668, 8.672, 10.84], [1.42, 1.271, 4.566], [10.583, 1.171, 3.828], [7.344, 9.272, 2.345], [5.801, 3.796, 3.79], [8.113, 8.484, 4.817], [3.652, 2.883, 8.467], [5.791, 6.764, 2.488], [6.228, 1.245, 8.333], [11.618, 3.514, 3.73], [8.108, 11.514, 11.349], [2.218, 7.276, 4.0], [2.62, 3.813, 3.453], [1.39, 5.123, 5.386], [0.971, 4.372, 9.371], [7.109, 10.324, 7.834], [7.002, 4.712, 1.35], [0.606, 2.897, 6.674], [6.462, 10.78, 4.895], [3.207, 8.913, 2.07], [5.772, 7.656, 8.801], [0.754, 7.552, 1.53], [10.345, 0.929, 1.079], [4.711, 8.926, 4.175], [8.208, 0.145, 2.728], [10.902, 0.334, 6.198], [4.847, 5.609, 10.601], [10.054, 2.862, 9.712], [9.822, 7.233, 6.591], [7.889, 5.468, 9.095], [0.5, 10.556, 2.97], [4.586, 2.096, 10.832], [5.285, 11.445, 0.62], [11.616, 9.435, 5.702], [8.189, 0.483, 6.23], [0.927, 1.793, 9.163], [3.689, 1.607, 2.042], [8.375, 2.712, 4.522], [1.175, 2.045, 1.737], [2.016, 10.637, 5.435], [1.283, 9.889, 8.388], [1.917, 6.582, 10.921], [10.876, 5.845, 10.828], [3.681, 6.607, 1.338], [8.281, 5.313, 3.738], [5.594, 1.561, 5.592], [4.488, 3.948, 1.178], [1.602, 4.941, 1.389], [1.149, 9.601, 11.622], [6.108, 4.136, 6.789], [6.74, 2.018, 1.846], [9.782, 10.274, 4.326], [10.641, 5.007, 7.903], [3.449, 5.602, 7.464], [2.887, 0.231, 10.046], [6.836, 6.938, 11.599], [3.285, 3.16, 5.781], [4.652, 10.782, 6.704], [8.685, 8.223, 9.436], [7.983, 2.372, 11.227], [11.135, 3.741, 0.638], [10.156, 11.246, 9.311], [9.112, 2.995, 1.949], [2.223, 3.325, 11.294], [1.108, 7.38, 6.782], [9.716, 2.722, 7.071]], "Pb": [[9.275, 9.871, 7.816], [8.642, 5.058, 6.674], [11.012, 9.418, 1.5], [4.849, 10.591, 10.198], [4.034, 11.163, 4.285], [11.097, 7.038, 8.651], [5.787, 3.464, 9.048], [8.07, 7.137, 2.138], [5.734, 8.56, 6.299]], "Ta": [[1.509, 3.126, 5.025], [0.236, 11.337, 4.62], [8.435, 1.049, 1.082], [2.683, 3.314, 1.694], [5.125, 3.332, 5.476], [6.264, 0.089, 6.848], [10.0, 8.393, 5.13], [11.365, 3.306, 8.316], [5.351, 5.667, 0.821], [7.867, 10.249, 3.779], [4.083, 7.482, 3.227], [2.747, 2.14, 9.831], [9.531, 1.562, 5.591], [5.146, 1.575, 0.904], [11.073, 2.403, 2.228], [2.349, 8.218, 0.554], [7.599, 3.774, 3.065], [0.847, 4.991, 11.202], [1.688, 9.239, 6.704], [2.707, 6.364, 5.983], [7.276, 7.087, 9.76]]}}, "run_times": ["melt and quench on the learned potential PET-MAD-S 1.6 (with VASP's single points, to correct its pressure), 6 runs (97 to 104 atoms): 4,137 to 7,930 s each on 4 vCPUs (AMD EPYC, Intel Xeon).", "r²SCAN+rVV10 relaxation in VASP, 6 runs (97 to 104 atoms): 530 to 2,831 s each on 16 vCPUs (AMD EPYC, Intel Xeon).", "r²SCAN response to a field in VASP, 4 runs (97 to 98 atoms): 1,590 to 2,750 s each on 16 vCPUs (AMD EPYC, Intel Xeon).", "r²SCAN response to a field in VASP (again, by damped steps, as the Born charges had missed their sum rule), 4 runs (97 to 98 atoms): 3,882 to 8,935 s each on 16 vCPUs (AMD EPYC).", "r²SCAN+rVV10 force constants in VASP, 4 runs (97 to 98 atoms): 856 to 1,604 s each on 16 vCPUs (AMD EPYC, Intel Xeon).", "r²SCAN+rVV10 elastic constants in VASP, 6 runs (97 to 104 atoms): 1,126 to 1,821 s each on 16 vCPUs (AMD EPYC).", "HSE06 levels in VASP, 4 runs (97 to 98 atoms): 338 to 464 s each on 16 vCPUs (AMD EPYC).", "r²SCAN optical spectrum in VASP, 4 runs (97 to 98 atoms): 1,024 to 1,396 s each on 16 vCPUs (AMD EPYC)."]}